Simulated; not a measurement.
{"formula": "CsAlF4", "space_group": "P-62m", "property": "elastic stiffness", "method": {"name": "r²SCAN, from the stresses under strains of about 1% with the atoms relaxed, at 0 K", "program": "dft", "known_error": "In our tests of r²SCAN on semiconductors and insulators without moments, the bulk modulus was typically 6% from the measured one (167 crystals), and the shear modulus 4%, mostly too high (57)."}, "notes": ["The constants are the independent ones, in Voigt's notation, with x along a and y in the plane of a and b.", "The first three moduli are a polycrystal's, as Hill's means of Reuss's and Voigt's bounds, and they give the sound speeds and the Debye temperature. The hydrostatic bulk modulus is a single crystal's, in the limit of zero pressure. The minimum conductivity is Cahill's estimate of what vibrations alone would carry in the same solid fully disordered, at high temperature, and isn't the crystal's.", "An elastically stable crystal can still have unstable vibrations.", "The remaining notes are on the crystal's structure and ground state.", "The gap of a halide in r²SCAN is typically 25 to 35% too narrow, by our tests."], "values": {"bulk_modulus_GPa": 39.3, "shear_modulus_GPa": 24.3, "young_modulus_GPa": 60.4, "poisson_ratio": 0.24, "elastically_stable": true, "elastic_constants_GPa": {"C11": 58.1, "C12": 19.4, "C13": 20.4, "C33": 143, "C44": 21.8}, "density_g_per_cm3": 4.07, "hydrostatic_bulk_modulus_GPa": 36.3, "bulk_modulus_bounds_GPa": [36.3, 42.2], "shear_modulus_bounds_GPa": [22.7, 25.9], "universal_anisotropy_index": 0.85, "bulk_over_shear_modulus": 1.62, "young_moduli_along_x_y_z_GPa": [50.3, 50.3, 132], "linear_compressibilities_along_x_y_z_per_TPa": [12.0, 12.0, 3.58], "longitudinal_sound_speed_km_per_s": 4.19, "transverse_sound_speed_km_per_s": 2.44, "mean_sound_speed_km_per_s": 2.71, "debye_temperature_K": 320, "minimum_lattice_thermal_conductivity_W_per_m_K": 0.79}, "structure": {"cell": {"a": 9.467, "c": 3.717}, "sites": [["Cs", "3f", 0.4305, 0, 0], ["Al", "3g", 0.7828, 0, 0.5], ["F", "3f", 0.7908, 0, 0], ["F", "3g", 0.1546, 0, 0.5], ["F", "6k", 0.1572, 0.7357, 0.5]], "relaxed_in": "r²SCAN", "starting_structure": "a measured one from the Crystallography Open Database"}, "ground_state": {"method": "r²SCAN", "program": "dft", "energy_above_hull_meV_per_atom": 0, "magnetic_order": "none"}, "run_times": {"this_property": ["r²SCAN relaxation in a fixed cell for the elastic constants, 3 runs (18 atoms, 72 k-points): from 25 s (3 steps) to 39 s (4 steps) on 4 vCPUs (AMD EPYC), summing to 93 s.", "r²SCAN relaxation in a fixed cell for the elastic constants, 2 runs (18 atoms, 72 k-points, 4 steps): 15 to 24 s each on 16 vCPUs (AMD EPYC).", "Together these used 17 vCPU-minutes."]}}